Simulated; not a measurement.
{"material": "amorphous Mg₀.₆Ta₀.₄O₁.₆ on GaN", "family": "amorphous insulators on GaN and silicon carbide", "design": {"channel": "GaN", "host": "Mg", "guest": "Ta", "share": 0.4, "nitrogen": 0}, "what": "one cell of amorphous Mg₀.₆Ta₀.₄O₁.₆", "formula": "Mg27Ta18O72", "method": "Quenched from the melt with the learned potential PET-MAD, which also gave the vibrations, and relaxed with its cell in r²SCAN (our DFT code). The gap with vibrations is from one snapshot, so its difference from the gap at rest is noisy. A gap is at Γ. It passes over one filled level for every 20 anions, and up to as many empty ones that are spread over fewer than ten atoms. The optical permittivity is from r²SCAN in VASP.", "check_against_measurements": {"summary": "Barriers for holes were compared with 18 photoemission values from three groups, mostly of simple oxides on GaN. A change of insulator within one group's values was 0.63 eV off, against 1.03 eV for predicting no change, but among the metal oxides alone it was hardly better than predicting no change. Barriers for electrons failed the same check (1.6 eV off, no better than no change), and oxynitrides, the interface's own dipole and the other properties are unchecked.", "properties": {"barrier for holes": {"bar": "missed, with an error in a change of 0.63 eV, where 0.5 was allowed and predicting no change gives 1.03", "least_change_taken_as_resolved": "0.65 eV"}}, "failed": {"barrier for electrons": "an error in a change of 1.63 eV, against a bar of 0.50 and 1.60 for predicting no change"}}, "known_limit": "Against 12 measured cases on GaN and SiC, ten of this method's conduction edges were within about 0.8 eV, as often high as low. MgO's was about 3 eV too low, and that of an oxide of Al and Ti 1.5 eV too high. So a change in the barrier for electrons between insulators was no better than predicting none.", "caveats": ["By our own rule, a cell is partly crystallised if its cations' strongest Bragg peak is over half a perfect crystal's. Glassy ones have 0.15 to 0.4 of it, and some lie between.", "The hybrid's gaps of these glasses can miss those of real films by about 2 eV either way. Silica's is 9.9 eV against a measured 8.9 (Afanas'ev and Stesmans, 2000), and MgO's barriers on GaN are 2.3 eV for holes and 0.1 for electrons, against a measured 1.2 and 2.8 (Supardan and colleagues, 2019)."], "quench_ps": 14.1, "partly_crystallised": false, "density_g_cm3": 5.739, "optical_permittivity_zz": 3.384, "gap_ev": {"r2scan": 4.284, "hse06": 5.406, "dielectric_dependent_pbe0": 6.611, "dielectric_dependent_pbe0_with_vibrations": 6.602}, "cations": {"Mg": {"anions_around": 5.0, "median_bond_angstrom": 2.041}, "Ta": {"anions_around": 5.722, "median_bond_angstrom": 1.968}}, "largest_force_left_ev_angstrom": 0.037, "structure_from_learned_potential": {"lattice_angstrom": [[11.388, 0.0, 0.0], [0.0, 11.388, 0.0], [0.0, 0.0, 11.388]], "sites_fractional": [["Mg", 0.0804, 0.6456, 0.3125], ["O", 0.8254, 0.2025, 0.3368], ["Mg", 0.156, 0.8491, 0.7198], ["O", 0.247, 0.8326, 0.1193], ["O", 0.9315, 0.2226, 0.6674], ["O", 0.5103, 0.8922, 0.7259], ["O", 0.9818, 0.6086, 0.4606], ["Mg", 0.3705, 0.8393, 0.2378], ["O", 0.626, 0.0669, 0.2978], ["Mg", 0.7936, 0.9588, 0.8962], ["O", 0.6049, 0.3194, 0.358], ["O", 0.8069, 0.5724, 0.2108], ["O", 0.0914, 0.0251, 0.0234], ["O", 0.4719, 0.5351, 0.8038], ["Ta", 0.75, 0.6031, 0.8666], ["O", 0.6183, 0.9813, 0.9207], ["O", 0.993, 0.7483, 0.1911], ["O", 0.6258, 0.1673, 0.1006], ["O", 0.2747, 0.5568, 0.6083], ["O", 0.633, 0.6872, 0.096], ["O", 0.1233, 0.9383, 0.3286], ["O", 0.1714, 0.4648, 0.851], ["O", 0.1965, 0.5246, 0.2622], ["O", 0.9851, 0.4415, 0.2859], ["O", 0.3109, 0.6974, 0.8327], ["Mg", 0.0918, 0.2945, 0.7026], ["Ta", 0.3677, 0.515, 0.273], ["O", 0.2642, 0.0643, 0.473], ["Mg", 0.8458, 0.5181, 0.3791], ["Mg", 0.5616, 0.2677, 0.5149], ["Ta", 0.316, 0.1441, 0.6318], ["O", 0.7452, 0.361, 0.1562], ["Ta", 0.8683, 0.2381, 0.5126], ["O", 0.157, 0.4282, 0.4751], ["O", 0.1863, 0.7188, 0.4454], ["O", 0.2974, 0.3459, 0.3197], ["Mg", 0.6019, 0.0687, 0.7105], ["Ta", 0.2507, 0.7936, 0.9551], ["O", 0.4755, 0.4616, 0.158], ["O", 0.7749, 0.7955, 0.2932], ["O", 0.7784, 0.0172, 0.7254], ["Mg", 0.8388, 0.5267, 0.6213], ["Mg", 0.5791, 0.5475, 0.56], ["O", 0.076, 0.9091, 0.5673], ["Ta", 0.1017, 0.5759, 0.5777], ["O", 0.846, 0.8115, 0.6004], ["O", 0.4282, 0.0794, 0.0073], ["O", 0.7742, 0.8623, 0.0467], ["Ta", 0.2045, 0.8897, 0.4641], ["O", 0.1624, 0.185, 0.2856], ["Mg", 0.1181, 0.0566, 0.8519], ["O", 0.1024, 0.7372, 0.943], ["O", 0.6734, 0.4712, 0.9396], ["Mg", 0.6442, 0.5074, 0.1177], ["Mg", 0.5738, 0.1709, 0.9343], ["Mg", 0.0346, 0.6019, 0.8568], ["Ta", 0.6912, 0.2385, 0.2523], ["Mg", 0.6394, 0.8913, 0.2915], ["Mg", 0.088, 0.8988, 0.1611], ["O", 0.2447, 0.9301, 0.8609], ["O", 0.3921, 0.2348, 0.4837], ["Ta", 0.4953, 0.0692, 0.1537], ["Mg", 0.0099, 0.081, 0.3536], ["Mg", 0.3525, 0.6662, 0.4909], ["O", 0.8815, 0.6099, 0.7716], ["O", 0.0039, 0.279, 0.1037], ["O", 0.3675, 0.0212, 0.263], ["O", 0.7293, 0.5932, 0.4903], ["O", 0.8432, 0.6491, 0.9937], ["O", 0.4427, 0.8207, 0.9571], ["O", 0.8393, 0.395, 0.5042], ["O", 0.2654, 0.2996, 0.6602], ["O", 0.5174, 0.3857, 0.6316], ["O", 0.0952, 0.6882, 0.696], ["O", 0.9971, 0.9436, 0.7822], ["O", 0.1755, 0.0992, 0.6952], ["O", 0.378, 0.8443, 0.4177], ["Mg", 0.7576, 0.7552, 0.4658], ["O", 0.0237, 0.4605, 0.6612], ["Ta", 0.3188, 0.1708, 0.338], ["Ta", 0.1146, 0.3667, 0.9706], ["Ta", 0.8338, 0.7272, 0.1519], ["O", 0.4844, 0.3215, 0.9203], ["O", 0.6545, 0.2329, 0.7941], ["Ta", 0.4785, 0.8791, 0.5626], ["Ta", 0.119, 0.3592, 0.3349], ["O", 0.5187, 0.0454, 0.5524], ["O", 0.3044, 0.884, 0.6156], ["O", 0.0777, 0.2312, 0.8775], ["O", 0.6926, 0.5047, 0.7219], ["O", 0.531, 0.895, 0.1603], ["O", 0.9396, 0.0374, 0.1982], ["O", 0.6462, 0.7351, 0.8572], ["O", 0.7085, 0.1873, 0.5523], ["O", 0.6277, 0.8721, 0.4637], ["Mg", 0.4217, 0.9751, 0.8604], ["Mg", 0.4061, 0.3288, 0.071], ["O", 0.4932, 0.7048, 0.5927], ["O", 0.2404, 0.3523, 0.0689], ["Ta", 0.6014, 0.824, 0.0081], ["O", 0.9969, 0.4799, 0.9969], ["Mg", 0.8181, 0.1828, 0.7874], ["O", 0.8855, 0.0421, 0.4926], ["Mg", 0.4802, 0.7174, 0.7785], ["Mg", 0.6837, 0.0422, 0.4654], ["Ta", 0.9127, 0.9487, 0.6359], ["Mg", 0.9023, 0.4324, 0.1335], ["O", 0.4281, 0.5164, 0.4305], ["O", 0.8545, 0.1134, 0.9466], ["O", 0.4301, 0.2164, 0.2101], ["O", 0.3897, 0.6716, 0.2562], ["Mg", 0.3348, 0.4035, 0.5369], ["Ta", 0.9692, 0.1232, 0.0654], ["O", 0.4262, 0.1156, 0.7529], ["Ta", 0.5684, 0.401, 0.7978], ["Mg", 0.3027, 0.5384, 0.7765], ["O", 0.0239, 0.2429, 0.4354]]}, "structure_after_r2scan": {"lattice_angstrom": [[11.028, -0.165, -0.173], [-0.165, 11.699, 0.276], [-0.173, 0.276, 11.371]], "sites_fractional": [["Mg", 0.0699, 0.6237, 0.3103], ["O", 0.8517, 0.2309, 0.3373], ["Mg", 0.1477, 0.8618, 0.7173], ["O", 0.2533, 0.8088, 0.1306], ["O", 0.93, 0.2394, 0.6758], ["O", 0.4988, 0.8605, 0.7276], ["O", 0.9779, 0.5976, 0.461], ["Mg", 0.3935, 0.8377, 0.2408], ["O", 0.6333, 0.0963, 0.2779], ["Mg", 0.8221, 0.9486, 0.891], ["O", 0.6322, 0.3408, 0.3182], ["O", 0.7795, 0.5744, 0.2499], ["O", 0.0701, 0.9956, 0.0423], ["O", 0.5022, 0.5528, 0.7548], ["Ta", 0.7523, 0.5975, 0.8881], ["O", 0.6302, 0.9634, 0.9074], ["O", 0.9874, 0.7352, 0.2027], ["O", 0.5982, 0.2057, 0.0836], ["O", 0.2898, 0.5687, 0.6125], ["O", 0.6363, 0.6934, 0.1138], ["O", 0.103, 0.9482, 0.3196], ["O", 0.1964, 0.3887, 0.7961], ["O", 0.2116, 0.5303, 0.2697], ["O", 0.9994, 0.4511, 0.2673], ["O", 0.3202, 0.6391, 0.8876], ["Mg", 0.0969, 0.3283, 0.6488], ["Ta", 0.383, 0.5146, 0.2799], ["O", 0.2574, 0.0635, 0.4686], ["Mg", 0.8206, 0.5251, 0.4077], ["Mg", 0.6026, 0.3228, 0.4907], ["Ta", 0.3203, 0.1082, 0.6347], ["O", 0.7725, 0.3706, 0.1255], ["Ta", 0.8612, 0.2415, 0.5185], ["O", 0.1684, 0.4498, 0.4874], ["O", 0.1733, 0.7204, 0.4427], ["O", 0.3041, 0.3488, 0.3413], ["Mg", 0.5977, 0.0187, 0.7298], ["Ta", 0.249, 0.755, 0.9733], ["O", 0.4815, 0.4713, 0.16], ["O", 0.769, 0.7992, 0.3093], ["O", 0.7769, 0.028, 0.7207], ["Mg", 0.8413, 0.5319, 0.642], ["Mg", 0.5586, 0.559, 0.5827], ["O", 0.0617, 0.9022, 0.5629], ["Ta", 0.1114, 0.5927, 0.577], ["O", 0.8139, 0.8362, 0.5878], ["O", 0.4234, 0.0563, 0.004], ["O", 0.7936, 0.8487, 0.0501], ["Ta", 0.1861, 0.8899, 0.4542], ["O", 0.1429, 0.2057, 0.3012], ["Mg", 0.1218, 0.0257, 0.8744], ["O", 0.093, 0.7088, 0.9583], ["O", 0.6306, 0.4844, 0.9496], ["Mg", 0.6567, 0.5101, 0.1267], ["Mg", 0.5204, 0.1761, 0.9059], ["Mg", 0.0326, 0.606, 0.834], ["Ta", 0.7197, 0.2539, 0.2284], ["Mg", 0.6816, 0.9371, 0.2913], ["Mg", 0.0907, 0.8738, 0.1634], ["O", 0.2395, 0.8892, 0.8715], ["O", 0.4538, 0.2093, 0.4336], ["Ta", 0.4908, 0.0866, 0.1496], ["Mg", 0.9933, 0.0994, 0.34], ["Mg", 0.3537, 0.6681, 0.4606], ["O", 0.8692, 0.6439, 0.7794], ["O", 0.0094, 0.2864, 0.0816], ["O", 0.3792, 0.0289, 0.2713], ["O", 0.7207, 0.5989, 0.5242], ["O", 0.8389, 0.5985, 0.0323], ["O", 0.4469, 0.8062, 0.967], ["O", 0.7991, 0.3904, 0.5151], ["O", 0.2769, 0.2595, 0.6128], ["O", 0.527, 0.3853, 0.6283], ["O", 0.1103, 0.6977, 0.6976], ["O", 0.984, 0.9326, 0.7858], ["O", 0.1888, 0.0553, 0.7144], ["O", 0.3571, 0.8497, 0.4116], ["Mg", 0.7036, 0.7596, 0.4781], ["O", 0.0181, 0.4882, 0.6708], ["Ta", 0.3201, 0.1748, 0.3351], ["Ta", 0.1299, 0.3474, 0.9449], ["Ta", 0.8165, 0.7189, 0.1791], ["O", 0.4534, 0.334, 0.8939], ["O", 0.6493, 0.2453, 0.8067], ["Ta", 0.4636, 0.871, 0.5586], ["Ta", 0.121, 0.3695, 0.3484], ["O", 0.4836, 0.0366, 0.5791], ["O", 0.2933, 0.884, 0.6101], ["O", 0.1022, 0.1855, 0.9174], ["O", 0.7409, 0.4681, 0.77], ["O", 0.5529, 0.9139, 0.1613], ["O", 0.8979, 0.0791, 0.1898], ["O", 0.6542, 0.7282, 0.8809], ["O", 0.6976, 0.1836, 0.5317], ["O", 0.6032, 0.9113, 0.4489], ["Mg", 0.4125, 0.9497, 0.8695], ["Mg", 0.4204, 0.3499, 0.0614], ["O", 0.5082, 0.7166, 0.5459], ["O", 0.2516, 0.3857, 0.0468], ["Ta", 0.6114, 0.8319, 0.0204], ["O", 0.0164, 0.4663, 0.9413], ["Mg", 0.8089, 0.1869, 0.7878], ["O", 0.9112, 0.0687, 0.4989], ["Mg", 0.4827, 0.7057, 0.8193], ["Mg", 0.5824, 0.0862, 0.4473], ["Ta", 0.9021, 0.9574, 0.63], ["Mg", 0.9318, 0.4437, 0.0978], ["O", 0.4457, 0.5071, 0.4389], ["O", 0.8551, 0.1096, 0.938], ["O", 0.3903, 0.2185, 0.1803], ["O", 0.4096, 0.6712, 0.2832], ["Mg", 0.3438, 0.4052, 0.5423], ["Ta", 0.9752, 0.1292, 0.0531], ["O", 0.4339, 0.0953, 0.7729], ["Ta", 0.5806, 0.3981, 0.7976], ["Mg", 0.3231, 0.5137, 0.7813], ["O", 0.0319, 0.2863, 0.474]]}, "run_times": ["r²SCAN and HSE06 on the channel's crystal in our DFT code (4 atoms): 11 s on 16 vCPUs (Intel Xeon).", "melt, quench and vibrations of the glass with PET-MAD, 6 runs (117 atoms): 2,294 to 2,632 s each on 4 vCPUs (AMD EPYC).", "r²SCAN relaxation of the glass in our DFT code, 6 runs (117 atoms): 145 to 915 s each on 16 vCPUs (AMD EPYC, Intel Xeon).", "levels of the glass in our DFT code, once with HSE06 and twice with dielectric-dependent PBE0, 6 runs (117 atoms): 263 to 670 s each on 16 vCPUs (AMD EPYC, Intel Xeon).", "melt and quench of the insulator on the channel with PET-MAD, 10 runs (294 atoms): 1,460 to 2,778 s each on 16 vCPUs (AMD EPYC).", "r²SCAN relaxation of the stack in our DFT code, 10 runs (384 atoms): 321 to 833 s each on 16 vCPUs (AMD EPYC, Intel Xeon)."]}